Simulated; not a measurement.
{"formula": "Ca7SnN6", "space_group": "Ibam", "property": "phonon spectrum", "method": {"name": "harmonic phonons by finite displacements in r²SCAN", "program": "The DFT code for the forces and phonopy 4.13 for the interpolation, with our own scripts for the force constants and sums", "known_error": "In our tests of r²SCAN on insulators without moments, the highest optical frequency at Γ, without any longitudinal shift, was typically 1.3% from the measured one (91 crystals) and the entropy at 298 K 1.2% (62), with nine in ten within about 6 and 4%, but one soft polar mode was 30% too low."}, "notes": ["The force constants are from frozen waves at 5 distinct wavevectors, on a superlattice that is at least 12 Å across.", "The LO–TO splitting is from Born charges and ε∞ found by perturbation theory with r²SCAN.", "The sums over the modes are given whether or not the crystal survives to each temperature, and leave out anharmonicity and thermal expansion.", "An instability between the calculated wavevectors could be missed, as could a weak one to a uniform strain.", "The Debye temperature is that of a Debye spectrum with the same mean frequency, and can lie far from the usual one, which rests on the sound waves.", "The dispersion's lines are in the reciprocal axes of the conventional cell, and run from Γ up to the wave that doubles the primitive cell. A point with * is interpolated, which is least sure for the lowest branches, and can make a real mode imaginary. At ζ = 0 the longitudinal modes have their shift for that direction.", "Wavevectors q are in the reciprocal axes of the conventional cell.", "The values leave out spin–orbit coupling.", "The remaining notes are on the crystal's structure and ground state.", "The gap in r²SCAN is typically 20 to 30% too narrow, by our tests."], "values": {"has_imaginary_modes": false, "highest_frequency_cm-1": 694, "optical_frequencies_at_gamma_cm-1": [71, 83, 94, 96, 100, 103, 112, 116, 119, 122, 123, 127, 141, 150, 150, 152, 160, 168, 168, 170, 176, 177, 196, 202, 213, 216, 217, 218, 222, 230, 231, 234, 239, 241, 246, 246, 248, 256, 257, 258, 266, 272, 275, 280, 281, 292, 293, 294, 302, 304, 309, 312, 318, 319, 322, 326, 332, 338, 342, 343, 343, 368, 368, 375, 376, 376, 383, 401, 404, 440, 448, 454, 458, 595, 600, 618, 629, 635, 639, 677, 693], "frequencies_at_zone_boundary_cm-1": {"q = (1/2, 1/2, 0)": [48, 80, 83, 91, 102, 106, 109, 115, 117, 119, 120, 134, 134, 137, 140, 150, 154, 155, 156, 161, 163, 166, 179, 184, 187, 190, 200, 202, 203, 204, 211, 212, 216, 222, 230, 232, 232, 235, 245, 258, 268, 269, 270, 271, 275, 279, 287, 288, 289, 292, 294, 302, 303, 305, 308, 308, 313, 319, 319, 320, 327, 332, 337, 344, 352, 357, 394, 395, 402, 405, 422, 427, 436, 454, 457, 467, 602, 619, 621, 627, 635, 645, 684, 687], "q = (0, 0, 1)": [49, 76, 80, 89, 93, 93, 100, 109, 111, 112, 112, 114, 114, 130, 131, 140, 141, 142, 143, 144, 148, 149, 154, 175, 178, 188, 190, 191, 207, 221, 222, 222, 234, 234, 238, 245, 248, 249, 250, 250, 254, 255, 267, 268, 277, 285, 292, 296, 296, 298, 301, 303, 306, 306, 308, 316, 322, 328, 328, 336, 340, 340, 357, 358, 358, 370, 371, 375, 379, 408, 410, 422, 424, 461, 462, 491, 590, 619, 623, 624, 633, 662, 678, 694], "q = (0, 1/2, 1/2)": [63, 63, 65, 65, 91, 91, 102, 102, 109, 109, 121, 121, 129, 129, 131, 131, 140, 140, 147, 147, 154, 154, 168, 168, 183, 183, 204, 204, 214, 214, 222, 222, 235, 235, 239, 239, 244, 244, 253, 253, 258, 258, 269, 269, 275, 275, 281, 281, 291, 291, 305, 305, 308, 308, 315, 315, 322, 322, 330, 330, 340, 340, 356, 356, 358, 358, 383, 383, 388, 388, 412, 412, 455, 455, 467, 467, 603, 603, 622, 622, 653, 653, 687, 687], "q = (1/2, 0, 1/2)": [78, 78, 86, 86, 104, 104, 109, 109, 119, 119, 133, 133, 142, 142, 146, 146, 148, 148, 155, 155, 161, 161, 169, 169, 182, 182, 196, 196, 209, 209, 216, 216, 225, 225, 234, 234, 237, 237, 253, 253, 262, 262, 269, 269, 277, 277, 289, 289, 292, 292, 297, 297, 306, 306, 314, 314, 315, 315, 321, 321, 327, 327, 342, 342, 350, 350, 395, 395, 403, 403, 421, 421, 445, 445, 464, 464, 609, 609, 624, 624, 640, 640, 685, 685]}, "dispersion_cm-1": {"(ζ, 0, 0)": {"ζ = 0": [0, 0, 0, 71, 83, 94, 96, 100, 103, 112, 116, 119, 123, 125, 127, 141, 150, 151, 152, 160, 168, 168, 170, 176, 177, 196, 202, 213, 216, 217, 219, 221, 231, 234, 234, 239, 241, 246, 246, 248, 256, 257, 258, 267, 272, 280, 280, 281, 292, 293, 294, 302, 304, 309, 312, 318, 319, 322, 326, 332, 342, 343, 343, 368, 368, 375, 376, 376, 383, 396, 401, 440, 448, 454, 458, 485, 595, 600, 618, 629, 639, 674, 677, 693], "ζ = 1/2*": [55, 79, 82, 88, 103, 109, 111, 116, 121, 121, 121, 126, 132, 144, 145, 145, 149, 153, 157, 160, 168, 171, 174, 174, 182, 185, 193, 205, 207, 208, 211, 212, 223, 224, 225, 231, 233, 240, 245, 249, 261, 268, 269, 277, 280, 281, 287, 288, 292, 296, 297, 301, 303, 304, 306, 309, 313, 314, 325, 325, 331, 331, 332, 340, 349, 361, 393, 400, 401, 406, 407, 428, 435, 455, 458, 472, 601, 617, 623, 625, 637, 644, 684, 687], "ζ = 1": [49, 76, 80, 89, 93, 93, 100, 109, 111, 112, 112, 114, 114, 130, 131, 140, 141, 142, 143, 144, 148, 149, 154, 175, 178, 188, 190, 191, 207, 221, 222, 222, 234, 234, 238, 245, 248, 249, 250, 250, 254, 255, 267, 268, 277, 285, 292, 296, 296, 298, 301, 303, 306, 306, 308, 316, 322, 328, 328, 336, 340, 340, 357, 358, 358, 370, 371, 375, 379, 408, 410, 422, 424, 461, 462, 491, 590, 619, 623, 624, 633, 662, 678, 694]}, "(0, ζ, 0)": {"ζ = 0": [0, 0, 0, 71, 83, 94, 96, 100, 103, 112, 119, 120, 122, 123, 127, 141, 150, 151, 152, 160, 168, 168, 170, 177, 178, 198, 206, 213, 216, 217, 218, 221, 230, 231, 234, 239, 241, 246, 246, 248, 256, 257, 261, 266, 272, 275, 280, 281, 292, 293, 294, 304, 304, 309, 318, 319, 322, 322, 326, 332, 338, 343, 343, 364, 368, 374, 375, 376, 376, 383, 404, 440, 448, 454, 458, 485, 595, 600, 618, 635, 639, 677, 680, 693], "ζ = 1/2*": [50, 52, 72, 84, 84, 96, 97, 98, 102, 103, 107, 116, 119, 120, 135, 142, 146, 149, 150, 152, 158, 162, 166, 173, 177, 196, 198, 201, 214, 218, 219, 220, 229, 234, 235, 243, 243, 243, 250, 250, 256, 258, 264, 273, 278, 282, 282, 284, 285, 292, 292, 307, 308, 311, 313, 323, 324, 324, 329, 335, 338, 342, 352, 354, 355, 363, 373, 376, 391, 400, 400, 431, 441, 455, 461, 488, 593, 609, 618, 633, 636, 666, 686, 690], "ζ = 1": [49, 76, 80, 89, 93, 93, 100, 109, 111, 112, 112, 114, 114, 130, 131, 140, 141, 142, 143, 144, 148, 149, 154, 175, 178, 188, 190, 191, 207, 221, 222, 222, 234, 234, 238, 245, 248, 249, 250, 250, 254, 255, 267, 268, 277, 285, 292, 296, 296, 298, 301, 303, 306, 306, 308, 316, 322, 328, 328, 336, 340, 340, 357, 358, 358, 370, 371, 375, 379, 408, 410, 422, 424, 461, 462, 491, 590, 619, 623, 624, 633, 662, 678, 694]}, "(0, 0, ζ)": {"ζ = 0": [0, 0, 0, 71, 94, 95, 96, 100, 103, 112, 116, 119, 122, 125, 127, 141, 150, 152, 160, 161, 168, 168, 170, 176, 177, 196, 202, 213, 216, 217, 218, 227, 230, 231, 239, 241, 246, 246, 248, 252, 256, 257, 258, 266, 272, 275, 280, 281, 292, 293, 302, 302, 304, 309, 312, 318, 319, 326, 332, 338, 342, 343, 343, 360, 368, 368, 375, 376, 383, 401, 404, 440, 448, 450, 454, 458, 600, 618, 629, 633, 635, 639, 677, 693], "ζ = 1/2*": [41, 53, 73, 78, 85, 95, 100, 101, 108, 111, 114, 116, 129, 130, 131, 137, 139, 141, 148, 153, 160, 162, 162, 174, 180, 188, 189, 211, 212, 220, 223, 224, 229, 236, 236, 238, 239, 247, 248, 249, 254, 261, 270, 272, 273, 282, 284, 292, 293, 295, 299, 300, 305, 314, 315, 316, 319, 324, 328, 328, 340, 341, 351, 364, 368, 369, 370, 373, 391, 393, 406, 421, 446, 455, 458, 475, 595, 620, 624, 627, 632, 654, 677, 693], "ζ = 1": [49, 76, 80, 89, 93, 93, 100, 109, 111, 112, 112, 114, 114, 130, 131, 140, 141, 142, 143, 144, 148, 149, 154, 175, 178, 188, 190, 191, 207, 221, 222, 222, 234, 234, 238, 245, 248, 249, 250, 250, 254, 255, 267, 268, 277, 285, 292, 296, 296, 298, 301, 303, 306, 306, 308, 316, 322, 328, 328, 336, 340, 340, 357, 358, 358, 370, 371, 375, 379, 408, 410, 422, 424, 461, 462, 491, 590, 619, 623, 624, 633, 662, 678, 694]}}, "density_of_states": {"bin_width_cm-1": 40, "percent_of_modes": [0, 3, 10, 12, 8, 11, 11, 14, 9, 5, 4, 4, 0, 0, 1, 5, 2, 2]}, "mean_frequency_cm-1": 284, "mean_frequency_by_element_cm-1": {"Ca": 209, "Sn": 190, "N": 386}, "debye_temperature_of_the_mean_frequency_K": 544, "widest_gap_cm-1": 99, "branch_groups": [{"branches": 76, "range_cm-1": [0, 491], "kinetic_energy_percent": {"Ca": 55, "N": 37}}, {"branches": 8, "range_cm-1": [590, 694], "kinetic_energy_percent": {"N": 94}}], "zero_point_energy_meV_per_atom": 52.8, "vibrational_free_energy_meV_per_atom": {"50 K": 53, "100 K": 51, "200 K": 40, "298 K": 20, "600 K": -79, "1000 K": -268}, "vibrational_entropy_J_per_K_mol_atoms": {"50 K": 1.4, "100 K": 5.7, "200 K": 15.3, "298 K": 23.1, "600 K": 38.9, "1000 K": 51.3}, "isochoric_heat_capacity_J_per_K_mol_atoms": {"50 K": 3.3, "100 K": 9.8, "200 K": 17.7, "298 K": 20.9, "600 K": 23.8, "1000 K": 24.5}, "isochoric_specific_heat_at_298_K_J_per_g_K": 0.606, "mean_on_site_force_constant_N_per_m": {"Ca": 122, "Sn": 365, "N": 144}, "rms_displacement_along_one_axis_at_298_K_Å": {"Ca": 0.092, "Sn": 0.066, "N": 0.095}, "rms_displacement_along_one_axis_at_0_K_Å": {"Ca": 0.05, "Sn": 0.032, "N": 0.063}, "rms_displacement_by_axis_at_298_K_Å": {"Ca": {"a": 0.088, "b": 0.087, "c": 0.1}, "Sn": {"a": 0.063, "b": 0.059, "c": 0.074}, "N": {"a": 0.087, "b": 0.091, "c": 0.106}}}, "structure": {"cell": {"a": 6.338, "b": 11.767, "c": 12.668}, "sites": [["Ca", "4a", 0, 0, 0.25], ["Ca", "8j", 0.215, 0.0479, 0], ["Ca", "16k", 0.1215, 0.2773, 0.1268], ["Sn", "4b", 0.5, 0, 0.25], ["N", "8j", 0.1215, 0.848, 0], ["N", "16k", 0.2023, 0.3858, 0.3232]], "relaxed_in": "r²SCAN", "starting_structure": "a calculated one from the Materials Project"}, "ground_state": {"method": "r²SCAN", "program": "dft", "energy_above_hull_meV_per_atom": 32, "magnetic_order": "none"}, "notes_on_the_results": {"notes": ["The optical frequencies at Γ are without the shift of the longitudinal modes, which takes none above the highest.", "The zone's boundary is listed only where a wave doubles the cell. The softest mode there has 77% of its kinetic energy on Ca and 20% on N, and moves the atoms mostly along c. Ca moves furthest."]}, "run_times": {"this_property": ["r²SCAN single point, 103 runs: from 14 s (28 atoms, 64 k-points) to 2.1 min (56 atoms, 32 k-points) on 16 vCPUs, summing to 86 min.", "r²SCAN DFPT permittivity and Born charges with their ground state (28 atoms, 45 k-points, further k-points of its own for the field's response): 40 s on 16 vCPUs (AMD EPYC).", "phonopy, phonon spectrum and thermal properties from given force constants (28 atoms): 8 s on 4 vCPUs (AMD EPYC).", "phonopy, phonon density of states from given force constants (28 atoms): 4 s on 4 vCPUs (AMD EPYC).", "phonopy, phonon dispersion from given force constants (28 atoms): 2 s on 4 vCPUs (AMD EPYC).", "Together these used 23 vCPU-hours."]}}